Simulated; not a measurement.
{"material": "β-Al₀.₅Ga₁.₅O₃/β-Al₀.₇₅Ga₁.₂₅O₃ on β-Ga₂O₃(−201)", "family": "junctions of β-Ga₂O₃'s alloys", "design": {"substrate": "beta-Ga2O3", "face": "-201", "first": "beta-Al0.5Ga1.5O3", "second": "beta-Al0.75Ga1.25O3"}, "junction": "β-Al₀.₅Ga₁.₅O₃/β-Al₀.₇₅Ga₁.₂₅O₃ on β-Ga₂O₃(−201)", "structure": "β-gallia", "substrate": "β-Ga₂O₃", "face": "(−201)", "method": {"program": "dft", "version": "0.2.0 for most permittivities and relaxations of superlattices", "settings": "PAW at 520 eV. Each layer is relaxed in r²SCAN as a strained bulk crystal. Its band edges are those of a dielectric-dependent hybrid, which is PBE0 with its share of exact exchange set once to the inverse of the layer's electronic permittivity in r²SCAN. r²SCAN adds the shifts from a finer k-mesh and from spin–orbit coupling. The potentials at the atoms of an r²SCAN superlattice line up the two layers, whose middles are held while the interfaces relax, and the barriers are the mean of its two interfaces'."}, "check_against_measurements": {"summary": "The barrier for electrons was compared with 10 measured junctions of β-(Al,Ga)₂O₃ on β-Ga₂O₃ (Bhuiyan et al., 2020, 2021 and 2023; Wakabayashi et al., 2018), each a valence offset from photoemission plus measured gaps, with up to 52% Al, which was rounded to eighths. Its mean error was 0.07 eV in a value and 0.12 eV in a change between two junctions, but nine of the ten come from one laboratory and are uncertain by 0.15 to 0.2 eV, and four are on (100), which isn't offered here since its calculated value depends by up to 0.2 eV on where the alloy's cell is cut. The barrier for holes, on which the type of alignment rests, failed its check, and the face's effect, alloys with In or more Al, other substrates and the gaps are unchecked.", "properties": {"barrier for electrons": {"bar": "met", "least_change_taken_as_resolved": "0.2 eV"}}, "failed": {"barrier for holes": "an error in a change of 0.133 eV, against a bar of 0.06 and 0.125 for predicting no change"}}, "warnings": "An alloy is one small ordered cell, the interfaces are undoped, and the atoms don't vibrate. Whether a layer could be grown, or would relax its strain, separate or take another structure, is untested.", "definitions": "The barrier for electrons is the second layer's conduction edge less the first's, and that for holes is the first's valence edge less the second's. Of the four methods, the last is the result, and the only one that the check against measurements speaks of. The substrate only sets the lattice in the plane. Strain is positive under tension, against a lattice that in an alloy is interpolated linearly between calculated ones.", "barriers_from_the_first_layer_into_the_second_eV": {"r²SCAN": {"electrons": 0.215, "holes": 0.021}, "HSE06": {"electrons": 0.203, "holes": 0.031}, "dielectric-dependent hybrid": {"electrons": 0.236, "holes": 0.087}, "that hybrid with spin–orbit coupling": {"electrons": 0.236, "holes": 0.087}}, "calculated_alignment": "between straddling and staggered, as one barrier is under 0.1 eV", "layers": [{"material": "β-Al₀.₅Ga₁.₅O₃", "is_an_ordered_model_of_an_alloy": true, "strains_along_the_cell_vectors_in_the_plane_percent": [0.95, 1.06], "principal_strains_in_the_plane_percent": [0.95, 1.06], "strain_along_the_growth_percent": -0.75, "mean_bonds_A": {"Al–O": 1.952, "Ga–O": 2.0, "Ga–O in tetrahedra": 1.849}, "electronic_permittivity_r2scan": 3.57, "share_of_exact_exchange": 0.28, "orbitals_of_the_edges_r2scan": {"valence": {"O 2p": 0.984, "Ga 3d": 0.01}, "conduction": {"O 2s": 0.305, "O 2p": 0.045, "Al 3s": 0.078, "Ga 4s": 0.562, "Ga 4p": 0.009}}, "gap_eV": {"r²SCAN": 3.244, "HSE06": 4.371, "dielectric-dependent hybrid": 5.409, "that hybrid with spin–orbit coupling": 5.409}, "structure_before_relaxing_A": {"symbols": ["O", "O", "O", "O", "O", "O", "O", "O", "O", "O", "O", "O", "Al", "Ga", "Al", "Ga", "Ga", "Ga", "Ga", "Ga"], "cell": [[14.736743, 0.0, 0.0], [0.0, 3.039, 0.0], [3.377972, 0.0, 4.624077]], "positions": [[3.282477, 0.0, 1.003425], [10.650848, 1.5195, 1.003425], [13.048335, 0.0, 1.017297], [5.679963, 1.5195, 1.017297], [8.204587, 0.0, 1.22538], [15.572959, 1.5195, 1.22538], [9.910128, 0.0, 3.398696], [2.541756, 1.5195, 3.398696], [5.066381, 0.0, 3.60678], [12.434753, 1.5195, 3.60678], [14.832239, 0.0, 3.620652], [7.463867, 1.5195, 3.620652], [5.030761, 0.0, 0.027744], [12.399132, 1.5195, 0.027744], [13.083955, 0.0, 4.596332], [5.715583, 1.5195, 4.596332], [14.710956, 0.0, 1.78027], [7.342584, 1.5195, 1.78027], [3.40376, 0.0, 2.843807], [10.772131, 1.5195, 2.843807]]}, "structure_after_relaxing_A": {"symbols": ["O", "O", "O", "O", "O", "O", "O", "O", "O", "O", "O", "O", "Al", "Ga", "Al", "Ga", "Ga", "Ga", "Ga", "Ga"], "cell": [[14.736743, 0.0, 0.0], [0.0, 3.039, 0.0], [3.438344, 0.0, 4.616815]], "positions": [[3.378862, -0.0, 0.982559], [10.616387, 1.5195, 1.002012], [13.048662, 0.0, 1.018522], [5.714154, 1.5195, 0.951101], [8.254055, -0.0, 1.183468], [15.601822, 1.5195, 1.215454], [9.921033, 0.0, 3.433347], [2.573265, 1.5195, 3.401361], [5.126425, -0.0, 3.598293], [12.460933, 1.5195, 3.665714], [14.796225, 0.0, 3.634257], [7.5587, 1.5195, 3.614803], [5.054068, 0.0, 0.006472], [12.36268, 1.5195, 0.022532], [13.121019, -0.0, 4.610343], [5.812408, 1.5195, 4.594283], [14.721225, 0.0, 1.770674], [7.374949, 1.5195, 1.746745], [3.453862, -0.0, 2.846142], [10.800138, 1.5195, 2.87007]]}}, {"material": "β-Al₀.₇₅Ga₁.₂₅O₃", "is_an_ordered_model_of_an_alloy": true, "strains_along_the_cell_vectors_in_the_plane_percent": [1.42, 1.6], "principal_strains_in_the_plane_percent": [1.42, 1.6], "strain_along_the_growth_percent": -1.12, "mean_bonds_A": {"Al–O": 1.952, "Ga–O": 2.003, "Ga–O in tetrahedra": 1.851}, "electronic_permittivity_r2scan": 3.48, "share_of_exact_exchange": 0.288, "orbitals_of_the_edges_r2scan": {"valence": {"O 2p": 0.984, "Ga 3d": 0.01}, "conduction": {"O 2s": 0.306, "O 2p": 0.051, "Al 3s": 0.138, "Ga 4s": 0.497, "Ga 4p": 0.007}}, "gap_eV": {"r²SCAN": 3.48, "HSE06": 4.606, "dielectric-dependent hybrid": 5.731, "that hybrid with spin–orbit coupling": 5.731}, "structure_before_relaxing_A": {"symbols": ["O", "O", "O", "O", "O", "O", "O", "O", "O", "O", "O", "O", "Al", "Al", "Al", "Ga", "Ga", "Ga", "Ga", "Ga"], "cell": [[14.736743, 0.0, 0.0], [0.0, 3.039, 0.0], [3.354943, 0.0, 4.591424]], "positions": [[3.277479, 0.0, 0.996339], [10.645851, 1.5195, 0.996339], [13.043268, 0.0, 1.010113], [5.674897, 1.5195, 1.010113], [8.198485, 0.0, 1.216727], [15.566856, 1.5195, 1.216727], [9.893202, 0.0, 3.374697], [2.52483, 1.5195, 3.374697], [5.048419, 0.0, 3.581311], [12.41679, 1.5195, 3.581311], [14.814208, 0.0, 3.595085], [7.445836, 1.5195, 3.595085], [5.030622, 0.0, 0.027549], [12.398994, 1.5195, 0.027549], [13.061064, 0.0, 4.563876], [5.692693, 1.5195, 4.563876], [14.70209, 0.0, 1.767698], [7.333718, 1.5195, 1.767698], [3.389597, 0.0, 2.823726], [10.757969, 1.5195, 2.823726]]}, "structure_after_relaxing_A": {"symbols": ["O", "O", "O", "O", "O", "O", "O", "O", "O", "O", "O", "O", "Al", "Al", "Al", "Ga", "Ga", "Ga", "Ga", "Ga"], "cell": [[14.736743, 0.0, 0.0], [0.0, 3.039, 0.0], [3.445136, 0.0, 4.581232]], "positions": [[3.366894, 0.0, 0.989491], [10.685802, 1.5195, 0.977762], [13.026165, -0.0, 0.95332], [5.727219, 1.5195, 0.944212], [8.285823, -0.0, 1.168453], [15.57376, 1.5195, 1.206812], [9.942238, 0.0, 3.404323], [2.515341, 1.5195, 3.410379], [5.099283, 0.0, 3.573707], [12.503908, 1.5195, 3.625281], [14.843493, 0.0, 3.618085], [7.559053, 1.5195, 3.590447], [5.052019, 0.0, 0.01432], [12.354915, 1.5195, 0.018298], [13.170861, 0.0, 4.571819], [5.798531, 1.5195, 4.563366], [14.681985, -0.0, 1.752213], [7.394393, 1.5195, 1.723624], [3.406225, 0.0, 2.856964], [10.83089, 1.5195, 2.849446]]}}], "superlattice": {"thicknesses_A": {"β-Al₀.₅Ga₁.₅O₃": 13.9, "β-Al₀.₇₅Ga₁.₂₅O₃": 13.7}, "atoms_held": [1, 4, 7, 10, 13, 16, 19, 22, 25, 28, 31, 34, 37, 40, 43, 46, 49, 52, 55, 58, 61, 64, 67, 70, 73, 76, 79, 82, 85, 88, 91, 94, 97, 100, 103, 106, 109, 112, 115, 118], "structure_before_relaxing_A": {"symbols": ["O", "O", "O", "O", "O", "O", "O", "O", "O", "O", "O", "O", "O", "O", "O", "O", "O", "O", "O", "O", "O", "O", "O", "O", "O", "O", "O", "O", "O", "O", "O", "O", "O", "O", "O", "O", "Al", "Al", "Al", "Ga", "Ga", "Ga", "Al", "Al", "Al", "Ga", "Ga", "Ga", "Ga", "Ga", "Ga", "Ga", "Ga", "Ga", "Ga", "Ga", "Ga", "Ga", "Ga", "Ga", "O", "O", "O", "O", "O", "O", "O", "O", "O", "O", "O", "O", "O", "O", "O", "O", "O", "O", "O", "O", "O", "O", "O", "O", "O", "O", "O", "O", "O", "O", "O", "O", "O", "O", "O", "O", "Al", "Al", "Al", "Al", "Al", "Al", "Al", "Al", "Al", "Ga", "Ga", "Ga", "Ga", "Ga", "Ga", "Ga", "Ga", "Ga", "Ga", "Ga", "Ga", "Ga", "Ga", "Ga"], "cell": [[14.736743, 0.0, 0.0], [0.0, 3.039, 0.0], [5.913697, 0.0, 27.594141]], "positions": [[3.378862, 0.0, 0.982559], [6.817206, 0.0, 5.599374], [10.25555, 0.0, 10.216189], [10.616387, 1.5195, 1.002012], [14.054731, 1.5195, 5.618827], [2.756332, 1.5195, 10.235642], [13.048662, 0.0, 1.018522], [1.750263, 0.0, 5.635337], [5.188607, 0.0, 10.252152], [5.714154, 1.5195, 0.951101], [9.152498, 1.5195, 5.567916], [12.590842, 1.5195, 10.184731], [8.254055, 0.0, 1.183468], [11.692399, 0.0, 5.800283], [15.130743, 0.0, 10.417098], [0.865079, 1.5195, 1.215454], [4.303423, 1.5195, 5.832269], [7.741767, 1.5195, 10.449084], [9.921033, 0.0, 3.433347], [13.359377, 0.0, 8.050162], [16.797721, 0.0, 12.666977], [2.573265, 1.5195, 3.401361], [6.011609, 1.5195, 8.018176], [9.449953, 1.5195, 12.634991], [5.126425, 0.0, 3.598293], [8.564769, 0.0, 8.215108], [12.003113, 0.0, 12.831923], [12.460933, 1.5195, 3.665714], [15.899277, 1.5195, 8.282529], [4.600878, 1.5195, 12.899344], [14.796225, 0.0, 3.634257], [3.497826, 0.0, 8.251072], [6.93617, 0.0, 12.867887], [7.5587, 1.5195, 3.614803], [10.997044, 1.5195, 8.231618], [14.435388, 1.5195, 12.848433], [5.054068, 0.0, 0.006472], [8.492412, 0.0, 4.623287], [11.930756, 0.0, 9.240102], [12.36268, 1.5195, 0.022532], [1.064281, 1.5195, 4.639347], [4.502625, 1.5195, 9.256162], [13.121019, 0.0, 4.610343], [16.559363, 0.0, 9.227158], [5.260964, 0.0, 13.843973], [5.812408, 1.5195, 4.594283], [9.250752, 1.5195, 9.211098], [12.689096, 1.5195, 13.827913], [14.721225, 0.0, 1.770674], [3.422826, 0.0, 6.387489], [6.86117, 0.0, 11.004304], [7.374949, 1.5195, 1.746745], [10.813293, 1.5195, 6.36356], [14.251637, 1.5195, 10.980375], [3.453862, 0.0, 2.846142], [6.892206, 0.0, 7.462957], [10.33055, 0.0, 12.079772], [10.800138, 1.5195, 2.87007], [14.238482, 1.5195, 7.486885], [2.940083, 1.5195, 12.1037], [13.681926, 0.0, 14.839936], [17.127062, 0.0, 19.421168], [5.835455, 0.0, 24.0024], [6.264091, 1.5195, 14.828207], [9.709227, 1.5195, 19.409439], [13.154363, 1.5195, 23.990671], [8.604454, 0.0, 14.803765], [12.04959, 0.0, 19.384997], [15.494726, 0.0, 23.966229], [16.042251, 1.5195, 14.794657], [4.750644, 1.5195, 19.375889], [8.19578, 1.5195, 23.957121], [3.864112, 0.0, 15.018898], [7.309248, 0.0, 19.60013], [10.754384, 0.0, 24.181362], [11.152049, 1.5195, 15.057257], [14.597185, 1.5195, 19.638489], [18.042321, 1.5195, 24.219721], [5.520527, 0.0, 17.254768], [8.965663, 0.0, 21.836], [12.410799, 0.0, 26.417232], [12.830373, 1.5195, 17.260824], [16.275509, 1.5195, 21.842056], [19.720645, 1.5195, 26.423288], [15.414315, 0.0, 17.424152], [18.859451, 0.0, 22.005384], [7.567844, 0.0, 26.586616], [8.082197, 1.5195, 17.475726], [11.527333, 1.5195, 22.056958], [14.972469, 1.5195, 26.63819], [10.421782, 0.0, 17.46853], [13.866918, 0.0, 22.049762], [17.312054, 0.0, 26.630994], [17.874085, 1.5195, 17.440892], [6.582478, 1.5195, 22.022124], [10.027614, 1.5195, 26.603356], [15.367051, 0.0, 13.864765], [4.075444, 0.0, 18.445997], [7.52058, 0.0, 23.027229], [7.933204, 1.5195, 13.868743], [11.37834, 1.5195, 18.449975], [14.823476, 1.5195, 23.031207], [8.74915, 0.0, 18.422264], [12.194286, 0.0, 23.003496], [15.639422, 0.0, 27.584728], [16.113563, 1.5195, 18.413811], [19.558699, 1.5195, 22.995043], [8.267092, 1.5195, 27.576275], [10.260274, 0.0, 15.602658], [13.70541, 0.0, 20.18389], [17.150546, 0.0, 24.765122], [17.709425, 1.5195, 15.574069], [6.417818, 1.5195, 20.155301], [9.862954, 1.5195, 24.736533], [13.721257, 0.0, 16.707409], [17.166393, 0.0, 21.288641], [5.874786, 0.0, 25.869873], [6.409179, 1.5195, 16.699891], [9.854315, 1.5195, 21.281123], [13.299451, 1.5195, 25.862355]]}, "structure_after_relaxing_A": {"symbols": ["O", "O", "O", "O", "O", "O", "O", "O", "O", "O", "O", "O", "O", "O", "O", "O", "O", "O", "O", "O", "O", "O", "O", "O", "O", "O", "O", "O", "O", "O", "O", "O", "O", "O", "O", "O", "Al", "Al", "Al", "Ga", "Ga", "Ga", "Al", "Al", "Al", "Ga", "Ga", "Ga", "Ga", "Ga", "Ga", "Ga", "Ga", "Ga", "Ga", "Ga", "Ga", "Ga", "Ga", "Ga", "O", "O", "O", "O", "O", "O", "O", "O", "O", "O", "O", "O", "O", "O", "O", "O", "O", "O", "O", "O", "O", "O", "O", "O", "O", "O", "O", "O", "O", "O", "O", "O", "O", "O", "O", "O", "Al", "Al", "Al", "Al", "Al", "Al", "Al", "Al", "Al", "Ga", "Ga", "Ga", "Ga", "Ga", "Ga", "Ga", "Ga", "Ga", "Ga", "Ga", "Ga", "Ga", "Ga", "Ga"], "cell": [[14.736743, 0.0, 0.0], [0.0, 3.039, 0.0], [5.913697, 0.0, 27.594141]], "positions": [[3.379635, 0.0, 0.988314], [6.817206, 0.0, 5.599374], [10.248989, 0.0, 10.228822], [10.611102, 1.5195, 1.014392], [14.054731, 1.5195, 5.618827], [2.759763, 1.5195, 10.236717], [13.038299, 0.0, 1.029714], [1.750263, 0.0, 5.635337], [5.192382, 0.0, 10.256296], [5.715099, 1.5195, 0.955346], [9.152498, 1.5195, 5.567916], [12.593494, 1.5195, 10.183269], [8.250545, 0.0, 1.189336], [11.692399, 0.0, 5.800283], [15.133347, 0.0, 10.420215], [0.861026, 1.5195, 1.222483], [4.303423, 1.5195, 5.832269], [7.738536, 1.5195, 10.442597], [9.921136, 0.0, 3.437412], [13.359377, 0.0, 8.050162], [16.808449, 0.0, 12.668676], [2.574373, 1.5195, 3.403996], [6.011609, 1.5195, 8.018176], [9.392304, 1.5195, 12.658651], [5.128839, 0.0, 3.599101], [8.564769, 0.0, 8.215108], [11.97221, -0.0, 12.830457], [12.463442, 1.5195, 3.669167], [15.899277, 1.5195, 8.282529], [4.630259, 1.5195, 12.884777], [14.796813, 0.0, 3.637133], [3.497826, 0.0, 8.251072], [6.987719, 0.0, 12.875086], [7.55927, 1.5195, 3.618031], [10.997044, 1.5195, 8.231618], [14.426655, 1.5195, 12.850272], [5.055425, 0.0, 0.013021], [8.492412, 0.0, 4.623287], [11.930535, 0.0, 9.246606], [12.352538, 1.5195, 0.030125], [1.064281, 1.5195, 4.639347], [4.505394, 1.5195, 9.258714], [13.122938, 0.0, 4.614164], [16.559363, 0.0, 9.227158], [5.301888, 0.0, 13.824283], [5.813051, 1.5195, 4.597788], [9.250752, 1.5195, 9.211098], [12.670391, 1.5195, 13.822827], [14.714088, 0.0, 1.774631], [3.422826, 0.0, 6.387489], [6.866606, 0.0, 11.010387], [7.373567, 1.5195, 1.753377], [10.813293, 1.5195, 6.36356], [14.252551, 1.5195, 10.980412], [3.454913, 0.0, 2.851657], [6.892206, 0.0, 7.462957], [10.28518, -0.0, 12.099383], [10.802319, 1.5195, 2.879528], [14.238482, 1.5195, 7.486885], [2.954081, 1.5195, 12.10485], [13.681361, -0.0, 14.834473], [17.127062, 0.0, 19.421168], [5.841565, -0.0, 23.990103], [6.26969, 1.5195, 14.81579], [9.709227, 1.5195, 19.409439], [13.15106, 1.5195, 23.989421], [8.614822, -0.0, 14.792432], [12.04959, 0.0, 19.384997], [15.49093, -0.0, 23.962466], [16.041885, 1.5195, 14.790053], [4.750644, 1.5195, 19.375889], [8.193265, 1.5195, 23.958136], [3.867557, -0.0, 15.01355], [7.309248, 0.0, 19.60013], [10.751685, -0.0, 24.178191], [11.156763, 1.5195, 15.050657], [14.597185, 1.5195, 19.638489], [18.045543, 1.5195, 24.22623], [5.520845, -0.0, 17.250815], [8.965663, 0.0, 21.836], [12.400072, -0.0, 26.41493], [12.829941, 1.5195, 17.258715], [16.275509, 1.5195, 21.842056], [19.779418, 1.5195, 26.400705], [15.412468, -0.0, 17.423286], [18.859451, 0.0, 22.005384], [7.599527, 0.0, 26.588474], [8.079903, 1.5195, 17.472345], [11.527333, 1.5195, 22.056958], [14.942452, 1.5195, 26.653729], [10.421572, -0.0, 17.465823], [13.866918, 0.0, 22.049762], [17.260055, -0.0, 26.623748], [17.873589, 1.5195, 17.437865], [6.582478, 1.5195, 22.022124], [10.036579, 1.5195, 26.601673], [15.366449, -0.0, 13.857993], [4.075444, 0.0, 18.445997], [7.521172, -0.0, 23.020298], [7.943432, 1.5195, 13.860963], [11.37834, 1.5195, 18.449975], [14.82041, 1.5195, 23.028646], [8.747112, -0.0, 18.418615], [12.194286, 0.0, 23.003496], [15.598115, -0.0, 27.60471], [16.113088, 1.5195, 18.41047], [19.558699, 1.5195, 22.995043], [8.286713, 1.5195, 27.582156], [10.26731, -0.0, 15.598535], [13.70541, 0.0, 20.18389], [17.145009, -0.0, 24.758786], [17.711042, 1.5195, 15.567667], [6.417818, 1.5195, 20.155301], [9.861994, 1.5195, 24.736558], [13.720544, -0.0, 16.702112], [17.166393, 0.0, 21.288641], [5.921188, 0.0, 25.850524], [6.407293, 1.5195, 16.690112], [9.854315, 1.5195, 21.281123], [13.285562, 1.5195, 25.86096]]}}, "run_times": ["r²SCAN relaxation of a strained layer in the DFT code (20 atoms): 30 s on 16 vCPUs (Intel Xeon).", "r²SCAN bands and permittivity of a strained layer in the DFT code (20 atoms): 51 s on 16 vCPUs (AMD EPYC).", "r²SCAN, HSE06, dielectric-dependent hybrid and spin–orbit levels of a strained layer in the DFT code (20 atoms): 83 s on 16 vCPUs (AMD EPYC).", "r²SCAN relaxation of a strained layer in the DFT code (20 atoms): 46 s on 16 vCPUs (Intel Xeon).", "r²SCAN bands and permittivity of a strained layer in the DFT code (20 atoms): 166 s on 16 vCPUs (AMD EPYC).", "r²SCAN, HSE06, dielectric-dependent hybrid and spin–orbit levels of a strained layer in the DFT code (20 atoms): 38 s on 16 vCPUs (AMD EPYC).", "r²SCAN relaxation of the superlattice (120 atoms): 73 s on 16 vCPUs (Intel Xeon)."]}